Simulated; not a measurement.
{"formula": "KHF2", "space_group": "I4/mcm", "property": "the optical frequencies, with the atoms that move in each", "method": {"name": "lattice dynamics at Γ, starting from the crystal as relaxed in HSE06+D3", "program": "our DFT code", "run_in": "HSE06+D3", "as_run": ["Our DFT code calculated the vibrations at Γ by perturbation theory in HSE06+D3, for the relaxed crystal."], "in_general": "The harmonic frequencies at the zone centre of the primitive cell are calculated in the ground state's own method and magnetic order, for a metal or an insulator. They leave out the longitudinal shift, anharmonicity and the rest of the zone, so they can't show that a crystal is stable. Against 15 or more crystals' measurements, r²SCAN's and HSE06's highest frequency was typically 2 or 3% off, more if soft. Our DFT code gives the force constants, or VASP the forces on displaced atoms, from which our own scripts take them. The scripts impose the crystal's symmetry and the acoustic sum rule, and find the modes."}, "notes": ["Our DFT code calculated the vibrations at Γ by perturbation theory in HSE06+D3, for the relaxed crystal."], "structure": {"cell": {"a": 5.609, "c": 6.707}, "sites": [["K", "4a", 0, 0, 0.25], ["H", "4d", 0, 0.5, 0], ["F", "8h", 0.1425, 0.6425, 0]], "relaxed_in": "HSE06+D3", "starting_structure": "a measured one from the Crystallography Open Database"}, "values": {"lowest_optical_vibration_at_Γ_in_cm⁻¹": 103, "highest_vibration_at_Γ_without_the_longitudinal_shift_in_cm⁻¹": 1418}, "notes_on_the_results": {"notes": ["Optical vibrations at Γ in cm⁻¹, each with the element that has the largest share of its kinetic energy: 103 (×2, 56% K), 121 (97% F), 139 (×2, 65% F), 152 (66% K), 152 (100% F), 155 (×2, 56% F), 162 (50% K), 190 (×2, 82% F), 212 (66% F), 658 (100% F), 667 (100% F), 1257 (×2, 98% H), 1273 (98% H), 1325 (97% H), 1418 (×2, 98% H). In a polar crystal these are the transverse frequencies.", "Each element's frequency in cm⁻¹, if one of its atoms moved in every primitive cell, all in step, with the other atoms held, as a root mean square over sites and directions: K 131, H 1311 and F 333. The root mean square of all the frequencies at Γ, with the three acoustic ones as zero, is 700 cm⁻¹."]}, "run_times": {"this_calculation": ["Our DFT code, HSE06+D3 DFPT Γ-point phonons with their ground state (8 atoms, 5×5×5 k-mesh): 2.9 min on 16 vCPUs (AMD EPYC)."]}}